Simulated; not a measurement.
{"formula": "CsKNi2Cl8", "space_group": "R-3", "property": "effective masses", "method": {"name": "r²SCAN+U+rVV10 without spin–orbit coupling or phonons, as the bare bands' conductivity masses, averaged over each edge's carriers at 300 K", "program": "The DFT code and BoltzTraP2 26.3.1"}, "notes": ["A carrier's mass is the harmonic mean over directions.", "The distance to the next band is the least at one k-point, among the states within 0.1 eV of the edge.", "The masses are averaged over magnetic domains.", "The moments are held in their order, which a real crystal may have lost at 300 K. Another order, even of nearly the same energy, can halve or double a heavy mass.", "These masses can depend strongly on the U, and with the same U two codes differed by a quarter in one of our tests. Real carriers in such a crystal may hop as small polarons, which are left out.", "The remaining notes are on the crystal's structure and ground state.", "In our tests on five chlorides and bromides, the gap in r²SCAN with a U was up to 1.5 eV too narrow.", "r²SCAN+U+rVV10 can choose the wrong magnetic order, or give one to a crystal that really has none."], "caution": "Some of these results are doubtful; see the notes after them.", "structure": {"cell": {"a": 6.591, "c": 27.989}, "sites": [["Cs", "3a", 0, 0, 0], ["K", "3b", 0, 0, 0.5], ["Ni", "6c", 0, 0, 0.2557], ["Cl", "6c", 0, 0, 0.3326], ["Cl", "18f", 0.0009, 0.3906, 0.4369]], "relaxed_in": "r²SCAN+U+rVV10 (U = 2.4 eV on Ni)", "starting_structure": "a calculated one from the Alexandria database"}, "values": {"electron_mass_mₑ": 17, "electron_masses_by_direction_mₑ": {"in the ab plane": 14, "along c": 34}, "electron_density_of_states_mass_mₑ": 16, "effective_density_of_conduction_states_at_300_K_per_cm3": 1.6e+21, "distance_to_the_next_conduction_band_of_its_spin_eV": 0.0, "hole_mass_mₑ": 6.3, "hole_masses_by_direction_mₑ": {"in the ab plane": 4.8, "along c": 17}, "hole_density_of_states_mass_mₑ": 8.2, "effective_density_of_valence_states_at_300_K_per_cm3": 5.9e+20, "distance_to_the_next_valence_band_of_its_spin_eV": 0.0}, "ground_state": {"method": "r²SCAN+U+rVV10", "program": "dft", "energy_above_hull_meV_per_atom": 178, "magnetic_order": "antiferromagnetic"}, "notes_on_the_results": {"notes": ["The gap of these bands, 1.62 eV, is well under HSE06's, 2.70, but HSE06 can overstate the gaps of such compounds, so either may be the nearer.", "The magnetic cell is twice as large as the crystal's primitive cell. That folds the bands, so the next band can be the same one, brought from another wavevector."], "on_the_method": {"known_error": "We have no test on magnets or on bands as narrow as its electrons' and holes', whose masses depend strongly on the functional and the U, and whose real carriers often hop as small polarons."}}, "run_times": {"this_property": ["r²SCAN+U+rVV10 single point with band energies, 6 runs (24 atoms, 54 k-points, spin-polarised): from 68 s (bands at 42 k-points) to 3.9 min (bands at 320 k-points) on 16 vCPUs (Intel Xeon), summing to 16 min.", "BoltzTraP2, band interpolation and Boltzmann transport (24 atoms, 38 bands, 537 irreducible k-points): 9 s on 4 vCPUs (AMD EPYC).", "Together these used 4.2 vCPU-hours."]}}